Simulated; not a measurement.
{"formula": "LaAu2Ge2", "space_group": "I4/mmm", "property": "relaxed structure and ground state", "method": {"name": "LDA", "program": "dft", "in_general": "The crystal is relaxed with density functional theory in a plane-wave PAW code, using LDA, the local density approximation, with spin. DFT starts from a learned potential's guess (PET-MAD or PET-OMat) where that lies near the starting structure, and from the starting structure too where the guess goes far. A few collinear magnetic orders are tried wherever a moment survives, and the relaxation keeps the starting symmetry unless such an order lowers it. All this is at 0 K, for perfectly ordered crystals, without zero-point energy, spin–orbit coupling, a Hubbard U or long-range dispersion forces.", "caveats": ["Its PAW files were made for PBE, and in tests two programs' LDA formation energies typically differed by 0.01 eV per atom, and by 0.02 in oxides."]}, "structure": {"cell": {"a": 4.388, "c": 10.328}, "sites": [["La", "2a", 0, 0, 0], ["Au", "4d", 0, 0.5, 0.25], ["Ge", "4e", 0, 0, 0.3821]], "relaxed_in": "LDA", "starting_structure": "a calculated one from the Alexandria database", "before_relaxation": {"space_group": "I4/mmm", "cell": {"a": 4.516, "c": 10.514}, "sites": [["La", "2a", 0, 0, 0], ["Au", "4d", 0, 0.5, 0.25], ["Ge", "4e", 0, 0, 0.3815]]}}, "values": {"volume_Å3_per_atom": 19.89, "density_g_per_cm3": 11.33, "formation_energy_eV_per_atom": -0.655, "band_gap_eV": 0.0, "magnetic_order": "none"}, "notes_on_the_results": {"notes": ["Relaxed LaAu₂Ge₂: space group I4/mmm, 5 atoms in the primitive cell, 19.89 Å³ per atom, 11.33 g/cm³", "Neighbours: La has 8 Ge at 3.33 Å and 8 Au at 3.39 Å [2 more Ge at 3.95 Å]. Au has 4 Ge at 2.58 Å, 4 Au at 3.10 Å and 4 La at 3.39 Å. Ge has 1 Ge at 2.43 Å, 4 Au at 2.58 Å and 4 La at 3.33 Å [1 more La at 3.95 Å].", "Formation energy: −0.655 eV per atom, from double hcp La (space group P6_3/mmc), fcc Au (space group Fm-3m) and Ge (space group Fd-3m).", "Magnetism: no moments. No lower state came from starting with parallel spins.", "Band gap (LDA): none, so it is a metal. The density of states at the Fermi level, averaged over about 0.1 eV, is 0.28 per eV per atom."]}, "run_times": {"this_calculation": ["The learned potential PET-MAD, first guess at the structure, which DFT may not use (5 atoms): 12 s on 4 vCPUs (Intel Xeon).", "LDA single point, 5 runs (5 atoms): from 4 s (400 k-points, light settings) to 6 s (864 k-points) on 4 vCPUs (AMD EPYC), summing to 25 s.", "LDA relaxation (5 atoms, 400 k-points, 5 steps): 8 s on 4 vCPUs (AMD EPYC).", "LDA single point with band energies (5 atoms, 512 k-points, bands at 199 k-points): 12 s on 4 vCPUs (AMD EPYC).", "Together these used 3.8 vCPU-minutes."]}}